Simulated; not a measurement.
{"formula": "CrGeTe3", "space_group": "R-3", "property": "vacancy", "of": {"defect": "Cr vacancy", "ends_as": "Te on Cr's site beside a vacancy of Te", "charge": 0}, "method": {"name": "r²SCAN+rVV10 supercell, relaxed in a fixed cell", "program": "dft", "known_error": "In 25 pure metals the vacancy's energy was 0.3 eV from the measured one on average and up to 1.1 eV off, and five vacancies other than O's in compounds with a gap were 0.2 to 1.1 eV too low; no alloy or metallic compound was checked, and of magnetic compounds only two oxides, whose O vacancies were 0.3 and 0.9 eV too high."}, "notes": ["It is in a ferromagnetic supercell of 70 atoms that repeats every 12.6 Å.", "In the compound the chemical potential of Cr is at most its element's, and wherever it is lower, the vacancy costs less by as much.", "Only the neutral defect was calculated, though in a crystal with a gap a charged one may cost less.", "The values leave out spin–orbit coupling.", "The remaining notes are on the crystal's structure and ground state.", "Without a U, the gap in r²SCAN+rVV10 of a compound with moments on an open d shell can be several times too narrow.", "With spin–orbit coupling a gap in r²SCAN+rVV10 is usually too narrow, so it needn't be nearer the real one than the gap without.", "r²SCAN+rVV10 can choose the wrong magnetic order, or give one to a crystal that really has none."], "structure": {"cell": {"a": 6.875, "c": 20.768}, "sites": [["Cr", "6c", 0, 0, 0.1658], ["Ge", "6c", 0, 0, 0.4427], ["Te", "18f", -0.0029, 0.3671, 0.583]], "relaxed_in": "r²SCAN+rVV10", "starting_structure": "a measured one from the Crystallography Open Database"}, "values": {"formation_energy_with_its_atom_put_in_its_element_eV": 3.1, "the_same_with_no_atom_moved_eV": 3.28, "element_as": "antiferromagnetic bcc Cr (space group Im-3m)", "change_of_net_moment_muB": -4.0}, "ground_state": {"method": "r²SCAN+rVV10", "program": "dft", "energy_above_hull_meV_per_atom": 0, "magnetic_order": "ferromagnetic"}, "notes_on_the_results": {"notes": ["Relaxing moves the nearest atoms: 6 Te by between 2.42 Å inwards and 0.26 Å outwards. One Te atom moves into the empty site and leaves its own, so the defect is an antisite beside a vacancy of Te. The distances that shorten by 0.4 Å or more, to under 3.6 Å, are 1 Te–Te from 4.28 to 2.93 Å, 3 Te–Te from 3.83 to 3.04 Å, 1 Te–Te from 5.54 to 3.32 Å and 1 Ge–Te from 3.86 to 3.46 Å.", "The crystal's gap in r²SCAN+rVV10 is 0.59 eV, and the vacancy leaves 1.0 empty states in it, about 0.4 eV above the valence band.", "A learned potential (PET-OMat) gave DFT its first guess, and found no other low minimum by pushing the atoms around this vacancy. Six further starting structures for DFT had a new bond between two of the vacancy's anions, or one anion moved into the empty site. One of the second kind gave the lowest form. Also relaxed: the same site from a starting structure with an anion in the empty site, 0.02 eV higher (its largest move is Te's 2.42 Å and its shortest new contact is Te–Te at 2.94 Å); the same site from its first guess, 0.07 eV higher (its largest move is Te's 0.12 Å); the same site from a starting structure with bonded anions, 0.21 eV higher (its largest move is Te's 0.82 Å and its shortest new contact is Te–Te at 2.90 Å)."]}, "run_times": {"this_property": ["The learned potential PET-OMat, relaxations of a supercell with a vacancy (69 atoms, 1 defect position): 44 s on 16 vCPUs (AMD EPYC).", "r²SCAN+rVV10 relaxation in a fixed cell, 8 runs (2×2×2 k-mesh, spin-polarised): from 88 s (69 atoms, 5 steps) to 6.7 min (69 atoms, 8 steps) on 16 vCPUs (AMD EPYC), summing to 32 min.", "r²SCAN+rVV10 single point, 13 runs (spin-polarised): from 10 s (10 atoms, 189 k-points) to 4.1 min (69 atoms, 3×3×3 k-mesh) on 16 vCPUs (AMD EPYC), summing to 23 min.", "r²SCAN+rVV10 single point (10 atoms, 56 k-points, spin-polarised): 19 s on 4 vCPUs (AMD EPYC).", "Together these used 15 vCPU-hours.", "Its runs, timed or not, include those on the perfect crystal, but not any shared ones behind its element's energy."]}}